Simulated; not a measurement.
{"formula": "FeTeS", "space_group": "Pmn2_1", "property": "effective masses", "method": {"name": "r²SCAN without spin–orbit coupling or phonons, as the bare bands' conductivity masses, averaged over each edge's carriers at 300 K", "program": "The DFT code and BoltzTraP2 26.3.1", "known_error": "We have no test on the edges of a gap that may lie between d levels, whose masses depend strongly on the functional."}, "notes": ["A carrier's mass is the harmonic mean over directions.", "The distance to the next band is the least at one k-point, among the states within 0.1 eV of the edge.", "Spin–orbit coupling on its heavy atoms can change the masses markedly.", "Coordinates of k are in the reciprocal axes of the conventional cell."], "caution": "Some of these results are doubtful; see the notes after them.", "values": {"electron_mass_mₑ": 1.2, "electron_masses_by_direction_mₑ": {"along b": 0.92, "along c": 1.1, "along a": 1.6}, "electron_density_of_states_mass_mₑ": 2.3, "effective_density_of_conduction_states_at_300_K_per_cm3": 8.8e+19, "conduction_bottom_at": "near k = (0.16, 0.5, 0)", "distance_to_the_next_conduction_band_eV": 0.0, "hole_mass_mₑ": 0.85, "hole_masses_by_direction_mₑ": {"along b": 0.76, "along a": 0.77, "along c": 1.1}, "hole_density_of_states_mass_mₑ": 1.2, "effective_density_of_valence_states_at_300_K_per_cm3": 3.4e+19, "valence_top_at": "near k = (0, 0.37, 0)", "distance_to_the_next_valence_band_eV": 0.32}, "structure": {"cell": {"a": 3.657, "b": 4.843, "c": 5.852}, "sites": [["Fe", "2a", 0, 0.2242, 0], ["Te", "2a", 0, 0.4643, 0.3736], ["S", "2a", 0, 0.0376, 0.6354]], "relaxed_in": "r²SCAN", "starting_structure": "a calculated one from the Open Quantum Materials Database"}, "ground_state": {"method": "r²SCAN", "program": "dft", "energy_above_hull_meV_per_atom": 171, "magnetic_order": "none"}, "notes_on_the_results": {"notes": ["HSE06 puts the conduction bottom near k = (0.08, 0.5, 0), so the electrons' masses may differ from these.", "The gap of these bands, 0.74 eV, is well under HSE06's with spin–orbit coupling, 1.27, but HSE06 can overstate the gaps of such compounds, so either may be the nearer.", "The remaining notes are on the crystal's structure and ground state.", "Without spin–orbit coupling, a narrow gap in r²SCAN of a compound of Sb, Te, Hg or Tl can be too wide as well as too narrow."]}, "run_times": {"this_property": ["r²SCAN single point with band energies, 7 runs (6 atoms, 224 k-points): from 8 s (bands at 1 k-point) to 62 s (bands at 286 k-points) on 4 vCPUs, summing to 3.6 min.", "BoltzTraP2, band interpolation and Boltzmann transport (6 atoms, 4 bands, 623 irreducible k-points): 51 s on 4 vCPUs (AMD EPYC).", "Together these used 18 vCPU-minutes."]}}